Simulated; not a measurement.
{"material": "amorphous Si₅₀Se₅₀", "family": "selector and phase-change alloys", "design": {"base": "Se", "second": "Si", "second_percent": 50, "third": null, "third_percent": 0, "fourth": null, "fourth_percent": 0}, "nominal_atomic_percent": {"Se": 50.0, "Si": 50.0}, "method": "One cell of this glass, which learned potentials quenched from the melt and DFT then relaxed. One cell's values scatter about the glass's. The melts were cooled under a load, which was chosen to bring six trial glasses near their measured densities. So fast a quench leaves more disorder than a real glass has, and the composition may really crystallise or unmix. VASP then calculated the cells in r²SCAN+rVV10 at one k-point, without spin. A learned potential proposes how the ions follow a strain or a field, and directions in which it slides are pinned. That can leave one cell's modulus a fifth too high. The moduli are Voigt's averages, an upper bound. Neighbours are counted within 0.4 Å of the sum of their covalent radii but not across four-membered rings, and their means are over the atoms. The mean bond length averages each kind of bond's median. The formation energy is from the elements' crystals and molecules, with no correction. The electrons' responses are plain r²SCAN's. The spectrum is of independent electrons on a finer mesh, with the empty bands raised by HSE06's shift. Tauc's line is fitted where α is 100,000 to 400,000 per cm. The index is at 1550 nm, from that spectrum alone. The index leaves out the defects' absorption, below the Tauc gap or under 0.25 eV in r²SCAN. A nearly gapless cell's index can be a fifth from the others'.", "check_against_measurements": {"summary": "Against measurements on chalcogenide films and glasses, this method's mean error, and its root-mean-square error in a change, were: density 3% low and 4% (32 cases, and 1 with no value); Young's modulus 14% low and 20% (32 cases); index 7% high and 11% (18 cases); dielectric constant κ 4% high and 24% (8 cases, and 2 with no value); Tauc gap 22% low and 29% (27 cases). Over amorphous materials of all sorts, they were 1% high and 2% for 50 bond lengths, and 1% high and 13% for 53 coordination numbers. Between like materials the Tauc gap did no better than predicting no change. There were too few cases to judge dielectric constant κ. No formation energy or thermal conductivity was compared.", "properties": {"density": {"bar": "met", "least_change_taken_as_resolved": "10%"}, "Young's modulus": {"bar": "missed, with an error in a change of 20%, against a bar of 13% and 44% for predicting no change", "least_change_taken_as_resolved": "22%"}, "refractive index": {"bar": "missed, with an error in a change of 11%, against a bar of 3.5% and 22% for predicting no change", "least_change_taken_as_resolved": "13%"}, "mean bond length": {"bar": "missed, with an error in a change of 2.7% among films, against a bar of 2% and 22% for predicting no change", "least_change_taken_as_resolved": "4%"}, "mean coordination number": {"bar": "missed, with an error in a change of 13% (15% among films), against a bar of 10% and 69% for predicting no change", "least_change_taken_as_resolved": "17%"}}, "failed": {"Tauc gap, between like materials": "an error in a change of 29%, against a bar of 9% and 24% for predicting no change"}}, "atoms_in_the_cell": {"Se": 50, "Si": 50}, "density_g_per_cm3": 3.373, "youngs_modulus_gpa": 37.502, "mean_coordination": 3.0, "mean_bond_length_angstrom": 2.322, "formation_energy_ev_per_atom": -0.215, "bulk_modulus_gpa": 23.57, "shear_modulus_gpa": 15.185, "failures": [], "structure_from_the_learned_potential": {"cubic_cell_side_angstrom": 13.779, "positions_angstrom": {"Se": [[8.234, 5.02, 1.146], [2.466, 3.798, 7.925], [11.638, 11.614, 13.267], [9.479, 2.729, 7.603], [4.139, 10.062, 0.151], [2.669, 12.9, 11.872], [0.386, 4.611, 0.224], [0.614, 12.144, 1.413], [5.272, 6.742, 8.069], [13.228, 9.656, 3.509], [10.459, 6.616, 5.619], [7.553, 12.559, 1.505], [12.495, 5.328, 8.19], [1.051, 9.67, 11.917], [4.627, 4.883, 5.151], [4.31, 3.965, 13.523], [0.115, 3.106, 10.435], [0.874, 8.427, 8.081], [8.133, 3.09, 4.37], [3.565, 1.149, 5.374], [7.946, 9.109, 0.057], [5.602, 3.664, 10.099], [10.782, 3.973, 12.465], [9.347, 1.433, 1.377], [9.193, 9.476, 3.321], [7.58, 10.194, 6.594], [6.063, 7.352, 3.224], [12.638, 6.509, 11.173], [4.125, 11.742, 6.871], [6.581, 0.975, 7.086], [2.723, 6.22, 10.691], [11.461, 13.138, 3.188], [3.022, 8.854, 5.442], [2.258, 1.206, 1.478], [7.396, 1.276, 12.184], [9.124, 6.92, 8.996], [1.234, 3.587, 4.426], [5.675, 1.47, 2.087], [11.229, 7.331, 0.53], [2.908, 7.017, 0.288], [5.706, 9.925, 10.596], [2.946, 0.734, 8.854], [11.628, 10.245, 6.132], [13.203, 12.66, 9.589], [0.299, 6.726, 2.887], [12.841, 1.261, 13.566], [0.77, 12.614, 5.345], [11.425, 4.217, 2.533], [13.024, 1.53, 7.138], [6.387, 6.436, 11.849]], "Si": [[4.071, 0.604, 10.821], [3.288, 10.029, 2.29], [12.065, 10.633, 9.698], [11.095, 7.101, 7.792], [0.404, 5.673, 4.941], [3.146, 4.368, 3.412], [9.738, 10.749, 9.978], [10.66, 12.177, 6.896], [1.004, 9.905, 1.87], [9.622, 1.578, 5.314], [3.867, 2.806, 1.695], [3.052, 12.72, 5.092], [6.115, 11.779, 11.939], [6.384, 11.35, 3.113], [9.737, 12.008, 12.017], [1.059, 8.4, 0.051], [8.692, 11.601, 8.024], [8.207, 11.18, 4.596], [10.446, 5.165, 0.721], [7.082, 9.23, 2.452], [12.432, 9.079, 7.953], [11.412, 2.775, 6.167], [13.408, 11.922, 3.49], [7.18, 8.537, 11.623], [13.359, 6.649, 13.352], [11.714, 13.728, 8.237], [2.558, 6.475, 2.503], [9.269, 3.412, 2.455], [3.865, 8.127, 3.454], [9.505, 0.6, 11.571], [4.444, 0.186, 7.22], [4.136, 13.64, 1.501], [13.138, 3.255, 12.538], [4.934, 5.844, 10.131], [4.309, 12.28, 13.33], [3.461, 5.675, 7.049], [4.099, 12.001, 3.154], [2.288, 4.017, 10.223], [9.867, 12.979, 4.881], [6.349, 13.67, 10.661], [9.322, 8.527, 10.61], [12.112, 5.067, 5.947], [7.707, 13.586, 8.721], [9.768, 0.939, 9.201], [1.766, 7.131, 6.349], [3.934, 2.867, 11.481], [7.898, 11.405, 13.342], [11.23, 8.132, 11.982], [12.566, 10.028, 11.89], [10.625, 1.713, 13.29]]}}, "structure_relaxed_by_dft": {"cubic_cell_side_angstrom": 13.812, "positions_angstrom": {"Se": [[8.301, 4.856, 0.803], [2.592, 3.716, 7.977], [11.664, 11.144, 13.453], [9.307, 2.932, 7.134], [4.186, 10.015, 0.2], [2.702, 12.888, 11.934], [0.342, 4.597, 0.29], [0.565, 12.11, 1.57], [5.306, 6.651, 8.055], [13.321, 9.636, 3.738], [10.631, 6.855, 5.36], [7.538, 12.544, 1.56], [12.165, 5.419, 8.182], [1.146, 9.684, 12.066], [4.592, 4.867, 5.18], [4.292, 3.961, 13.606], [0.239, 3.055, 10.463], [0.833, 8.462, 8.132], [7.95, 3.093, 4.031], [3.628, 1.114, 5.419], [7.986, 9.047, 0.158], [5.704, 3.574, 10.21], [10.908, 3.818, 12.406], [9.488, 1.283, 1.34], [9.169, 9.59, 3.484], [7.559, 10.484, 6.769], [6.087, 7.339, 3.289], [13.014, 6.307, 11.173], [4.115, 11.731, 6.867], [6.634, 0.951, 7.165], [2.826, 6.178, 10.724], [11.417, 13.068, 3.245], [3.023, 8.819, 5.484], [2.235, 1.16, 1.482], [7.488, 1.05, 12.488], [8.908, 7.382, 8.557], [1.208, 3.56, 4.454], [5.661, 1.375, 2.044], [11.188, 7.247, 0.435], [2.846, 7.002, 0.316], [5.768, 9.864, 10.716], [3.039, 0.664, 8.919], [11.696, 10.597, 6.269], [13.102, 13.12, 9.643], [0.292, 6.698, 2.953], [12.981, 1.143, 13.481], [0.728, 12.929, 5.339], [11.372, 4.128, 2.483], [12.871, 1.771, 7.156], [6.576, 6.343, 11.762]], "Si": [[4.128, 0.561, 10.911], [3.255, 9.974, 2.306], [12.253, 10.992, 9.718], [11.01, 7.343, 7.62], [0.388, 5.652, 5.009], [3.127, 4.324, 3.441], [9.876, 10.81, 10.082], [10.626, 12.478, 7.007], [0.935, 9.866, 1.966], [9.491, 1.761, 5.12], [3.859, 2.744, 1.714], [3.001, 12.743, 5.119], [6.172, 11.758, 11.997], [6.34, 11.368, 3.173], [9.851, 11.867, 12.217], [0.955, 8.361, 0.124], [8.743, 11.838, 8.235], [8.172, 11.343, 4.72], [10.542, 5.122, 0.622], [7.094, 9.244, 2.577], [12.382, 9.18, 8.197], [11.298, 2.923, 5.977], [13.369, 11.91, 3.662], [7.328, 8.482, 11.664], [13.254, 6.637, 13.395], [11.469, 0.35, 8.388], [2.539, 6.439, 2.525], [9.239, 3.33, 2.238], [3.872, 8.082, 3.493], [9.585, 0.347, 11.674], [4.528, 0.136, 7.254], [4.097, 13.592, 1.514], [13.231, 3.217, 12.578], [5.027, 5.769, 10.142], [4.341, 12.227, 13.396], [3.423, 5.661, 7.092], [4.037, 11.967, 3.188], [2.367, 3.97, 10.274], [9.804, 13.168, 4.941], [6.416, 13.716, 10.803], [9.463, 8.517, 10.501], [12.058, 5.167, 5.909], [7.847, 0.059, 8.953], [9.682, 1.438, 9.58], [1.704, 7.143, 6.428], [4.0, 2.838, 11.562], [7.927, 11.33, 13.455], [11.751, 8.157, 10.71], [12.706, 9.996, 11.741], [10.749, 1.567, 13.275]]}}, "run_times": ["melt and quench on a learned NEP in LAMMPS, and an anneal on PET-MAD-S 1.6, 6 runs (100 atoms): 716 to 774 s each on 4 vCPUs (Intel Xeon).", "r²SCAN+rVV10 relaxation in VASP, 6 runs (100 atoms): 375 to 1,194 s each on 16 vCPUs (AMD EPYC, Intel Xeon).", "r²SCAN response to a field in VASP, 4 runs (100 atoms): 1,224 to 2,171 s each on 16 vCPUs (AMD EPYC, Intel Xeon).", "r²SCAN+rVV10 force constants in VASP, 4 runs (100 atoms): 396 to 825 s each on 16 vCPUs (Intel Xeon).", "r²SCAN+rVV10 elastic constants in VASP, 6 runs (100 atoms): 551 to 1,313 s each on 16 vCPUs (AMD EPYC, Intel Xeon).", "HSE06 levels in VASP, 4 runs (100 atoms): 83 to 147 s each on 16 vCPUs (AMD EPYC, Intel Xeon).", "r²SCAN optical spectrum in VASP, 4 runs (100 atoms): 344 to 493 s each on 16 vCPUs (AMD EPYC, Intel Xeon)."]}